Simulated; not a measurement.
{"formula": "MgCdO2", "space_group": "R3m", "property": "point defect", "of": {"defect": "interstitial Mg"}, "method": {"name": "HSE06 supercell at one k-point, with the atoms held where r²SCAN left them after a search in PBEsol, and corrected for its size", "program": "VASP 6.6.1, with our DFT code for the band gap and the permittivities, and pydefect 0.10.1 for the correction"}, "notes": ["Charges from +2 to 0 were calculated, in a supercell of 64 atoms whose images lie 9.6 Å apart. There, at one mean-value k-point, away from Γ, VASP relaxed six defect structures with PBEsol, and then, with r²SCAN, the best at each charge that the defect held. A relaxation stops, often at its first step in the second functional, once it is predicted to gain under 4 meV more in the first or 8 meV in the second, and that gain is counted. One that runs out of steps may have up to 50 meV left. The size correction (after Kumagai and Oba) uses a static permittivity of 7.1 to 8.0 by axis.", "Only its likeliest places were calculated, so a lower one may have been missed. Only the nearest neighbours are listed, so longer bonds may be left out.", "A shallow level's depth isn't the hybrid's own, since the model takes its mass and permittivity from the study in r²SCAN.", "The remaining notes are on the crystal's structure and ground state.", "The gap of an oxide of Zn, Cd, In or tetravalent Sn in r²SCAN is often half the real one."], "caution": "Some of these results are doubtful; see the notes after them.", "values": {"host_band_gap_eV": 2.17, "stable_charges": [2, 1, 0], "further_charges_may_be_stable": true, "transition_levels": [{"charges": "+2/+1", "above_valence_band_eV": 1.93, "below_conduction_band_eV": 0.24, "kind": "shallow donor"}, {"charges": "+1/0", "above_valence_band_eV": 2.11, "below_conduction_band_eV": 0.06, "kind": "shallow donor"}]}, "structure": {"cell": {"a": 3.37, "c": 17.02}, "sites": [["Mg", "3a", 0, 0, 0], ["Cd", "3a", 0, 0, 0.4965], ["O", "3a", 0, 0, 0.3676], ["O", "3a", 0, 0, 0.8858]], "relaxed_in": "r²SCAN", "starting_structure": "a calculated one from the Alexandria database"}, "ground_state": {"method": "r²SCAN", "program": "our DFT code", "energy_above_hull_meV_per_atom": 153, "magnetic_order": "none"}, "notes_on_the_results": {"notes": ["VASP then ran HSE06 on two of the defect's structures and on the perfect cell, with the atoms held. Those are the states that were stable in r²SCAN or might become so, and the hybrid hasn't tested any other charge. The valence-band top is the perfect cell's highest level, moved by r²SCAN's step from its k-point to the true top, and the gap of 2.2 eV is HSE06's by our DFT code.", "As the Fermi level rises through the gap, the defect's charge goes from +2 to +1, then 0. (+2/+1) is shallow: no deeper state of its electron was found, and a hydrogen-like model with a calculated band mass of 0.26 free-electron masses binds it by roughly 0.24 eV. (+1/0) is shallow: no deeper state of its electron was found, and a hydrogen-like model with a calculated band mass of 0.26 free-electron masses binds it by roughly 0.059 eV. No negative state was found to be stable in the gap.", "Counting from the valence-band top, the study from r²SCAN's energies, in the same gap, has (+2/+1) shallow, about 0.24 eV from the conduction-band bottom by a hydrogen-like model; (+1/0) shallow, about 0.059 eV from the conduction-band bottom by a hydrogen-like model.", "At a charge of +2, it has 4 O at 1.89 to 1.92 Å.", "In HSE06 some of the charge is in a band at a charge of +1, so that state is left out.", "No run was made at a negative charge, since the search stops where PBEsol shows no level of the defect's own for more electrons, so such a state isn't ruled out.", "These further numbers aren't settled. A state at a charge of +1 isn't counted, since some of the charge is in a band. If it is counted, then by HSE06's own states, at +2 and +1, (+2/+1) lies 0.17 eV below the conduction-band bottom. The energy of so spread an electron depends on the cell. At its one k-point, the perfect crystal's lowest empty level lies 0.74 eV above the conduction-band bottom, and the electron gains up to 0.15 eV by exchange with itself.", "The remaining notes are on the crystal's structure and ground state.", "Another structure of this formula, one from OQMD in space group R-3m, lies 95 meV per atom below the crystal."], "on_the_method": {"known_error": "This sort of defect wasn't checked systematically, but donors' levels deeper than 0.1 eV were 0.3 eV from measured ones on average, and anion vacancies' 0.5 eV."}}, "run_times": {"this_property": ["Our DFT code, r²SCAN single point (4 atoms, 196 k-points): 5 s on 4 vCPUs (Intel Xeon).", "Our DFT code, HSE06 single point (4 atoms, 256 k-points): 11 s on 16 vCPUs (Intel Xeon).", "Our DFT code, r²SCAN single point with band energies (4 atoms, 432 k-points, bands at 4 k-points): 5 s on 4 vCPUs (Intel Xeon).", "Our DFT code, r²SCAN DFPT Γ-point phonons, permittivity and Born charges with their ground state (4 atoms, 500 k-points, further k-points of its own for the field's response): 18 s on 16 vCPUs (Intel Xeon).", "pydefect, finite-size charge corrections, 7 runs: 2 to 3 s each on 4 vCPUs, summing to 17 s.", "Its runs, timed or not, include those on the perfect crystal, and the semilocal search for the defect's structures."]}}